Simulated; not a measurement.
{"formula": "KCaSbI6", "space_group": "P312", "property": "relaxed structure and formation energy", "method": {"name": "r²SCAN+rVV10", "program": "our DFT code"}, "notes": ["A learned potential took the relaxation's first steps, and DFT finished it. No distortion of lower symmetry was looked for, except any that an order of spins or orbitals brings, so the crystal may be unstable against one.", "The values with spin–orbit coupling rest on a further run, with no atom moved. All the others leave it out. In our tests on six compounds, our DFT code and VASP differed by 0.01 eV per atom on average in the coupling's effect on the formation energy.", "The hull is built from a list of measured and predicted phases of these elements, in the same method. Most of those were relaxed by a learned potential and then loosely by DFT, which in a few left the potential's cell as it was.", "The formation energy is relative to bcc K, fcc Ca, rhombohedral Sb and solid I₂.", "Our list of phases has no other structure of this formula, so none was compared.", "The gap of a halide in r²SCAN+rVV10 is typically 25 to 35% too narrow, by our tests.", "With spin–orbit coupling a gap in r²SCAN+rVV10 is usually too narrow, so it needn't be nearer the real one than the gap without."], "values": {"formation_energy_eV_per_atom": -1.13, "energy_above_hull_meV_per_atom": 33, "cohesive_energy_eV_per_atom": 2.76, "band_gap_eV": 2.73, "gap_is_direct": true, "least_direct_gap_eV": 2.73, "density_g_per_cm3": 4.04, "volume_Å3_per_atom": 43.95, "magnetic_order": "none", "formation_energy_with_spin_orbit_eV_per_atom": -1.113, "band_gap_with_spin_orbit_eV": 2.35, "least_direct_gap_with_spin_orbit_eV": 2.38, "dimensions_of_bonding": 3, "is_polar": false, "nearest_neighbours_Å": {"Sb–I": 3.03, "Ca–I": 3.11, "K–I": 3.45}, "neighbours": {"K": "6 I at 3.45 Å [KI₆ octahedron]", "Ca": "6 I at 3.11 Å [CaI₆ octahedron, angles 83 to 96°]", "Sb": "6 I at 3.03 Å [SbI₆ octahedron, angles 86 to 96°]", "I": "1 Sb at 3.03 Å, 1 Ca at 3.11 Å and 1 K at 3.45 Å"}, "lowest_mixture_of_other_formulas": [{"formula": "K3Sb2I9", "space_group": "P2_1/c", "share_of_atoms": 0.518, "formation_energy_eV_per_atom": -0.95, "structure_is_by_analogy": true}, {"formula": "CaI2", "space_group": "P-3m1", "share_of_atoms": 0.333, "formation_energy_eV_per_atom": -1.849, "structure_is_from": "the Materials Project"}, {"formula": "SbI3", "space_group": "R-3", "share_of_atoms": 0.148, "formation_energy_eV_per_atom": -0.367, "structure_is_from": "the Materials Project"}], "energy_above_that_mixture_meV_per_atom": 33}, "structure": {"cell": {"a": 7.86, "c": 7.392}, "sites": [["K", "1a", 0, 0, 0], ["Ca", "1d", "1/3", "2/3", 0.5], ["Sb", "1f", "2/3", "1/3", 0.5], ["I", "6l", 0.3688, 0.0078, 0.7404]], "relaxed_in": "r²SCAN+rVV10", "before_relaxation": {"source": "a calculated one from the Alexandria database", "space_group": "P312", "cell": {"a": 7.986, "c": 7.804}, "sites": [["K", "1a", 0, 0, 0], ["Ca", "1d", "1/3", "2/3", 0.5], ["Sb", "1f", "2/3", "1/3", 0.5], ["I", "6l", 0.3718, 0.0086, 0.7291]]}}, "notes_on_the_results": {"notes": ["Through its 6 I, Ca shares edges with 3 Sb. Through its 6 I, Sb shares edges with 3 Ca. That count leaves out K.", "No moments survive from a start with parallel spins.", "The band gap is direct, at a point near k = (0.33, 0.32, 0.22). Here k is in the reciprocal axes of the conventional cell."], "on_the_method": {"known_error": "On compounds with a large volume per atom in our tests, it missed measured formation enthalpies by 0.06 eV per atom and volumes by 1.7% on average. Its competing phases and elements may have used any of our builds. Put on one zero, their energies agreed within 0.13 meV per atom in nine of ten, but about one magnetic run in fifty ended in another state."}}, "run_times": {"relaxation_and_ground_state": ["The learned potential PET-MAD, first guess at the structure, which DFT may not use (9 atoms): 18 s on 4 vCPUs (AMD EPYC).", "Our DFT code, r²SCAN+rVV10 single point, 2 runs (9 atoms, 3×3×3 k-mesh): 6 s and 11 s (spin-polarised) on 4 vCPUs (AMD EPYC).", "Our DFT code, r²SCAN+rVV10 relaxation (9 atoms, 3×3×3 k-mesh, 7 steps): 15 s on 4 vCPUs (AMD EPYC).", "Our DFT code, r²SCAN+rVV10 relaxation (9 atoms, 5×5×5 k-mesh, 2 steps): 12 s on 16 vCPUs (Intel Xeon).", "Our DFT code, r²SCAN+rVV10 single point with band energies, 2 runs (9 atoms, 3×3×3 k-mesh): 17 s (bands at 36 k-points) and 41 s (bands at 40 k-points) on 4 vCPUs.", "Our DFT code, r²SCAN+rVV10 single point with band energies (9 atoms, 3×3×3 k-mesh, bands at 48 k-points): 13 s on 16 vCPUs (Intel Xeon).", "Our DFT code, r²SCAN+rVV10+SOC single point with band energies, 2 runs (9 atoms, 3×3×3 k-mesh): 9 s (bands at 11 k-points) and 13 s (with a search for the band edges over many further k-points) on 16 vCPUs.", "Together these used 20 vCPU-minutes."]}}